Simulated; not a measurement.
{"formula": "Cs2Rb5Au3O2", "space_group": "I4/mmm", "property": "refractive index and optical absorption", "method": {"name": "r²SCAN by independent particles, moved to HSE06's gap, without excitons, local fields, phonons or spin–orbit coupling", "program": "dft", "known_error": "In our tests on 54 crystals with direct gaps over 1.2 eV, it missed the refractive index measured below the gap by 3% on average, while Abbe numbers were about a quarter too high, and absorption near the edge was often only half the measured."}, "notes": ["The onsets share the error of HSE06's gap. In our tests on 150 semiconductors to which it gave 1 to 4 eV, HSE06 missed the measured gap by 0.3 eV on average, and was up to about 1 eV too narrow in ionic ones.", "Coordinates of k are in the reciprocal axes of the conventional cell.", "The remaining notes are on the crystal's structure and ground state.", "In an intermetallic compound, boride, carbide or silicide of a transition metal, the gap in r²SCAN can be too wide as well as too narrow."], "caution": "Some of these results are doubtful; see the notes after them.", "structure": {"cell": {"a": 5.532, "c": 28.686}, "sites": [["Cs", "4e", 0, 0, 0.1918], ["Rb", "2a", 0, 0, 0], ["Rb", "8g", 0, 0.5, 0.094], ["Au", "2b", 0, 0, 0.5], ["Au", "4e", 0, 0, 0.3235], ["O", "4e", 0, 0, 0.0972]], "relaxed_in": "r²SCAN", "starting_structure": "a calculated one from the Alexandria database"}, "values": {"refractive_index_at_long_wavelengths": 2.0, "electronic_permittivity": 3.98, "refractive_index_at_589_nm": 2.11, "refractive_index_at_589_nm_by_polarisation": {"across c": 1.97, "along c": 2.38}, "birefringence_at_long_wavelengths": 0.162, "birefringence_at_589_nm": 0.403, "abbe_number": null, "onset_of_direct_absorption_at_1_per_μm_eV": 1.4, "onset_above_band_gap_eV": 0.08, "onset_of_direct_absorption_at_10_per_μm_eV": 3.89, "direct_absorption_at_589_nm_per_μm": 6.2, "efficiency_of_an_ideal_solar_cell_0.5_μm_thick_by_direct_absorption_percent": 29.0}, "ground_state": {"method": "r²SCAN", "program": "dft", "energy_above_hull_meV_per_atom": 12, "magnetic_order": "none"}, "notes_on_the_results": {"notes": ["Every transition is moved up by 0.75 eV, which makes the least direct gap 1.40 eV, as in HSE06. The band gap in HSE06 is 1.32 eV, and without phonons nothing is absorbed between the two.", "The transition across r²SCAN's least direct gap, at the zone-boundary point k = (0.5, 0, 0.5), is weak: its Kane energy 2|p|²/m is 0.09 eV, as a mean over polarisations (0.14 across c and 0.00 along c). The first transition at that point whose mean Kane energy is 1 eV or more lies 2.79 eV higher.", "Some polarisation reaches 1 per μm at 1.40 eV, and at 1.54 eV all of them do, a spread of 0.14 eV. By axis, it is first reached at 1.40 eV across c and 1.54 eV along c.", "Up to 8 eV, the mean ε₂, smoothed by 0.1 eV, has peaks of 1.3 at 2.2 eV, 4.5 at 4.8 eV and 5.0 at 5.6 eV.", "Light of 589 nm lies above the direct gap, so the index there is the real part of a complex one, which we haven't tested and which can change fast with the wavelength. The mean index doesn't rise from 656 nm to 486, where it is 2.21 and 2.04, so it has no Abbe number.", "Sunlight (AM1.5G) offers 35.4 mA/cm² above the band gap of 1.32 eV, of which a film 500 nm thick on a mirror, with no reflection at its front, absorbs 30.8 by direct transitions. With only the radiative loss of a perfect absorber with that gap, a film's efficiency would be 29.0%. That is as uncertain as the absorption near the edge.", "The shift exceeds the gap that it corrects, so the strength of the absorption near the edge is uncertain. If p, d or f levels of Au form a band edge, spin–orbit coupling mixes them, which can brighten a weak or forbidden transition, though not one that parity forbids, and can shrink the spread between polarisations.", "Spin–orbit coupling, which is left out, narrows the band gap by 0.05 eV, but hardly changes the least direct one."]}, "run_times": {"this_property": ["HSE06 single point with band energies (12 atoms, 49 k-points, bands at 4 k-points): 19 s on 16 vCPUs (AMD EPYC).", "r²SCAN single point with independent-particle optics (12 atoms, 100 k-points, 50-point k-mesh for the optics, 141 bands, k·p interpolation between the k-points): 72 s on 4 vCPUs (Intel Xeon).", "r²SCAN single point with independent-particle optics (12 atoms, 100 k-points, 1 k-point for the optics, 21 empty bands): 34 s on 4 vCPUs (Intel Xeon).", "Together these used 12 vCPU-minutes."]}}